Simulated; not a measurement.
{"title": "Zr dissolved in CuAl₂", "series": ["Guests in CuAl₂, on the Al site", "Guests in CuAl₂, on the Cu site", "Zr in intermetallic compounds, on a host atom's site"], "method": "Plane-wave PAW DFT in our DFT code, in a neutral periodic cell of the ideal crystal, of fixed size, at 0 K, with no zero-point energy or spin–orbit coupling. The learned potential PET-MAD-S 1.6 proposed starting structures, and gives none of the values. r²SCAN relaxed them with quicker settings: a 2×2×2 k-mesh, a smearing of 0.2 eV, coarser grids, larger cores for a host's late metals, and plane waves that fade out around 390 eV. r²SCAN's energies are single points at those structures, on a 6×6×5 mesh (interpolated from a coarser one) with that cutoff at 450 eV and a search for lower electronic and magnetic states, and are extrapolated from a smearing of 0.1 eV to none. PBEsol, RPBE and optB86b-vdW gave single points on the coarse mesh, with spin only where r²SCAN has moments and with those structures stretched to each one's own lattice, and take r²SCAN's correction for the mesh.", "definitions": "A solution energy is that of putting one guest atom in the crystal, and is positive where that costs energy. The guest comes from hexagonal close-packed Zr. A removed host atom goes to a reservoir at either of two limits. Each is where the host meets that pure element (face-centred cubic Cu; face-centred cubic Al) or, if that comes first, where the other element's vacancies cost nothing. Each method has its own limits, which are named as in r²SCAN. These are outer bounds, which ignore antisites, the host's other compounds and any that the guest would form. A relaxation volume is by how much the defect would swell the crystal at a fixed shape (which the bulk modulus also assumes), from the cell's pressure. The strain energy is roughly what that swelling would take off the solution energy, and hasn't been taken off. A route's highest saddle includes the making of any vacancy, and so is its activation energy in equilibrium, along its easiest direction. Routes and sites that aren't listed aren't compared, and may be lower.", "known_errors": "These solution energies haven't been checked against measurements. In compounds, activation energies were on average 51% off the measured ones, and 9 of 10 were too high. That misses our mark for the values. In tests, a final mesh 1.6 times as dense moved 9 solution energies by 0.03 eV on average (0.9% of their size, and 0.06 eV at most). Cells of twice the size moved 15 solution energies by 0.05 eV on average (1.4% of their size, and 0.19 eV at most). VASP in our DFT code's place moved 9 solution energies by 0.01 eV on average (0.3% of their size, and 0.03 eV at most).", "host": {"name": "CuAl₂", "structure": "the θ phase", "space_group": "I4/mcm (140)", "r²SCAN lattice constants, Å": [6.001, 6.001, 4.801], "r²SCAN bulk modulus, GPa": 114, "supercell": "96 sites, at least 12 Å from their images", "formation energy, eV per atom": {"r²SCAN": -0.16, "PBEsol": -0.17, "RPBE": -0.15, "optB86b-vdW": -0.16}, "r²SCAN mean Bader charges, e": {"Cu": -2.1, "Al": 1.06}, "r²SCAN chemical potentials, in eV from the pure elements'": {"Cu-rich": {"Cu": 0.0, "Al": -0.24}, "Al-rich": {"Cu": -0.48, "Al": 0.0}}}, "sites": {"on the Cu site": {"solution energy, eV": {"against pure Cu": {"r²SCAN": 1.9, "PBEsol": 1.8, "RPBE": 1.48, "optB86b-vdW": 1.54}, "Cu-rich": {"r²SCAN": 1.9, "PBEsol": 1.8, "RPBE": 1.48, "optB86b-vdW": 1.54}, "Al-rich": {"r²SCAN": 1.41, "PBEsol": 1.27, "RPBE": 1.03, "optB86b-vdW": 1.06}}, "agreement": "r²SCAN, PBEsol, RPBE and optB86b-vdW put its value against pure Cu from 1.48 to 1.90 eV, a spread of 22% of r²SCAN's value.", "in r²SCAN": {"guest's nearest atoms' distances, Å": {"Cu": [2.61, 2.61, 3.21], "Al": [2.64, 2.64, 2.69, 2.69, 2.88, 2.88, 3.08, 3.08]}, "guest's moment, μB": 0.0, "relaxation volume, Å³": 20.4, "those distances in the perfect crystal, Å": {"Cu": [2.4, 2.4], "Al": [2.56, 2.56, 2.56, 2.56, 2.56, 2.56, 2.56, 2.56]}, "guest's distance from the site, Å": 0.81, "largest move of a host atom, Å": 0.75, "strain energy of the fixed cell, eV": 0.11, "atoms around the guest (x y z from it, Å)": "Cu -0.54 -0.51 -2.50; Cu -0.51 -0.54 2.50; Al 0.27 1.93 -1.78; Al 1.93 0.26 1.78; Al -1.77 1.52 1.34; Al 1.52 -1.77 -1.34; Al -2.58 0.44 -1.18; Al 0.44 -2.58 1.18; Al -1.42 -2.48 -1.15; Al -2.48 -1.42 1.15; Cu 2.27 2.27 0.00; Al 0.30 3.24 1.20; Al 3.24 0.30 -1.20"}}, "on the Al site": {"solution energy, eV": {"against pure Al": {"r²SCAN": -0.72, "PBEsol": -0.54, "RPBE": -0.61, "optB86b-vdW": -0.61}, "Cu-rich": {"r²SCAN": -0.96, "PBEsol": -0.8, "RPBE": -0.84, "optB86b-vdW": -0.85}, "Al-rich": {"r²SCAN": -0.72, "PBEsol": -0.54, "RPBE": -0.61, "optB86b-vdW": -0.61}}, "agreement": "r²SCAN, PBEsol, RPBE and optB86b-vdW put its value against pure Al from -0.72 to -0.54 eV, a spread of 25% of r²SCAN's value.", "in r²SCAN": {"guest's nearest atoms' distances, Å": {"Al": [2.79, 2.92, 2.92, 2.92, 2.92, 3.06, 3.06, 3.11, 3.11], "Cu": [2.85, 2.85, 2.85, 2.85]}, "guest's moment, μB": 0.0, "relaxation volume, Å³": 7.8, "those distances in the perfect crystal, Å": {"Cu": [2.56, 2.56, 2.56, 2.56], "Al": [2.7, 2.85, 2.85, 3.07, 3.07, 3.07, 3.07, 3.19, 3.19, 3.19, 3.19]}, "guest's distance from the site, Å": 0.65, "largest move of a host atom, Å": 0.73, "strain energy of the fixed cell, eV": 0.02, "atoms around the guest (x y z from it, Å)": "Al -1.97 1.97 0.00; Cu 2.52 0.54 -1.20; Cu 2.52 0.54 1.20; Cu -0.54 -2.52 -1.20; Cu -0.54 -2.52 1.20; Al 0.48 1.44 -2.49; Al -1.44 -0.48 -2.49; Al 0.48 1.44 2.49; Al -1.44 -0.48 2.49; Al 1.61 2.60 0.00; Al -2.60 -1.61 0.00; Al 1.47 -1.47 2.32; Al 1.47 -1.47 -2.31"}}}, "compared": {"Cu-rich": {"lowest of these sites": {"r²SCAN": "Al site", "PBEsol": "Al site", "RPBE": "Al site", "optB86b-vdW": "Al site"}, "each route's highest saddle over the guest on its lowest site, or in a pair with a vacancy where that lies lower, eV": {"by Al vacancies": {"r²SCAN": 1.95, "PBEsol": 1.81, "RPBE": 1.68, "optB86b-vdW": 1.7}}, "such a pair's depth under the lowest site, with its vacancy paid for and with no clusters, eV": {"on Al sites": {"r²SCAN": 0.21, "PBEsol": 0.05, "RPBE": 0.05, "optB86b-vdW": 0.02}}}, "Al-rich": {"lowest of these sites": {"r²SCAN": "Al site", "PBEsol": "Al site", "RPBE": "Al site", "optB86b-vdW": "Al site"}, "each route's highest saddle over the guest on its lowest site, eV": {"by Al vacancies": {"r²SCAN": 1.99, "PBEsol": 2.02, "RPBE": 1.86, "optB86b-vdW": 1.92}}}}, "run_times": ["r²SCAN relaxation of the perfect supercell, in our DFT code (96 atoms): 31 s on 16 vCPUs (AMD EPYC).", "r²SCAN single points at the full cutoff, on the fine mesh with a search for lower electronic states, and on the coarse mesh, in our DFT code, 3 runs (96 atoms): 355 to 578 s each on 16 vCPUs (AMD EPYC).", "single points in PBEsol, RPBE, optB86b-vdW, in our DFT code, 3 runs (96 atoms): 53 to 156 s each on 8 vCPUs (AMD EPYC, Intel Xeon).", "relaxations of a reference crystal or molecule in each functional, in our DFT code, 8 runs (1 to 6 atoms): 5 to 119 s each on 8 vCPUs (AMD EPYC).", "a search for single sites' forms with the learned potential PET-MAD-S 1.6, which only proposes structures, 2 runs (96 atoms): 83 to 182 s each on 4 vCPUs (AMD EPYC).", "r²SCAN relaxations of one site, in our DFT code, 2 runs (96 atoms): 51 to 282 s each on 8 vCPUs (AMD EPYC)."]}